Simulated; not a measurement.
{"film": "amorphous In–Sn–Zn oxide (In:Sn:Zn = 3:1:2)", "defect": "a proton", "series": "Protons in whole cells of amorphous oxides, from film to film", "method": "Plane-wave PAW DFT in our DFT code, at the one k-point (¼, ¼, ¼) and at the film's own fixed lattice. r²SCAN found the structures, with the middle of a smooth cutoff at 330 eV in the searches and then at 540 eV. HSE06, DD-PBE0 and HISS are single points at those structures, at 510 eV. DD-PBE0 has 1/ε∞ = 0.251 of exact exchange, by the film's calculated ε∞, and HISS is a double range-separated hybrid. An even number of electrons was relaxed without spin, and then tested for a lower magnetic state in r²SCAN, but not in the hybrids. \"HSE06, relaxed\" has each structure converged again in HSE06. The search alone was at the k-point (½, ½, ½). A site is named by the metals about its O in the perfect film. The proton was relaxed from three starts on every O, and from more on the lower ones, with no anneal of the film. The hydride was relaxed in holes throughout the cell, and again about the lowest. A minimum or a hop wasn't kept if its atoms that move over 0.5 Å are 20 or more, and form a chain across the cell, and so join their own images. A glass can relax for good when it's disturbed. So at low or limiting minima the defect was undone and the film relaxed, and any gain of over 0.05 eV was added back there, and at each minimum that is nearer to that film than to the first. That test can miss a gain, so a low site may still owe some of its depth to one. It can also find a gain that a form hadn't taken, which puts that form too high. At −1, H was also searched throughout the cell as a hydroxyl beside two electrons that metals trap, mostly by drawing two metals together as the O between them made way, or by making room for a lone pair on any Sn, Sb or Ge. That search was at (¼, ¼, ¼), and passed over any form whose undoing left the glass itself lower. Each such form has its own correction for images. It had no hops, so how fast it arises is unknown. The table's energies are r²SCAN single points at 540 eV on the search's structures. An O's lowest minimum may also be one that the search for hops came upon, and the low sites were searched hardest. The cell's lowest were relaxed again at 540 eV. A formation energy has the Fermi level at the same method's conduction edge, with the atoms at rest, counts O from ½O₂ and H from ½H₂, and has Kumagai and Oba's correction for a charge's images, as the mean over the cell's converged structures at that charge. The level is the Fermi level at which the lowest forms that were found at the two charges tie, wherever they lie in the cell. It's counted from that edge, so one in the gap is negative. Lengths, charges and harmonic wavenumbers are r²SCAN's. A metal counts as bonded to O and to H within 2.65 and 2.45 Å for In, 2.6 and 2.35 Å for Sn and 2.5 and 2.25 Å for Zn. A bond to O is broken or made if it passes that by 0.15 Å on both sides.", "film's_making": "The film is modelled by 6 cubic and periodic cells of 145 atoms, with no surface and no hydrogen of their own. They're fully oxidised (In at +3, Sn at +4, Zn at +2), so no cation dopes them, and they have no carriers. A learned potential cooled each from a melt, at 30 K/ps from 1,900 to 700 K, at no pressure. Its cations began mixed at random, and cells so small can't show whether they would separate. r²SCAN relaxed the cells to zero pressure, though a cube keeps a shear stress, mostly of 1 to 2 GPa, and aged them: it put a vacancy (neutral, and +2) or a proton at each O, or a hydride beside each metal atom, relaxed, undid that and relaxed again, and kept forms that were over 0.04 eV lower with no O–O or metal–metal bond. A wider search can still find lower ones. A sputtered or ALD film isn't made so, and its structure may differ.", "known_errors": "The following tests are of the same methods in amorphous In–Ga–Zn oxides, and not in this film. In six cells of different compositions, r²SCAN's search for the proton went on with more starts at every O and about 70% more hops, which lowered the lowest site in one, by 0.06 eV. An anneal by a learned potential, of 32 ps at up to 900 K, then led to a deeper site in two, by 0.12 and 0.18 eV (9 and 15% of the long-range barrier), or in all six, by up to 0.5, if changes that span the cell count. None of those cells was of lowered density. Some of a site's depth in a hybrid may be a gain of the film's that r²SCAN lacks. The remaining tests were of defects at single sites in such films. Forms in five compositions were relaxed again in cells eight times as large, in r²SCAN at the lower cutoff and with no new search. Some bare vacancies then gave their electrons to the band, and fell by 0.4 to 1.5 eV (30% of r²SCAN's gap or more), so the small cell can hold forms that a film wouldn't. They were all three neutral ones whose filled level lay within 0.3 eV of the conduction edge, three of 13 from there to 0.7, and seven of nine at +1 within 0.6, but none of 13 deeper forms. With electrons kept at the defect, 39 levels moved by 0.05 eV (root mean square; 4% of that gap), and 81 formation energies by 0.06, but 20 others, in which more than five atoms move over 0.5 Å, by 0.18 (15%). At the same structures, 16 r²SCAN levels differed in VASP by 0.04 eV, and 40 formation energies by 0.07 (root mean squares; 3 and 5% of the gap). From each method's conduction edge, 29 levels lay on average 0.57 eV higher in r²SCAN than in the RPA with G₀W₀'s edge, and 0.40 higher in HSE06 (19 and 14% of G₀W₀'s gap). DD-PBE0's and HISS's differed from the RPA's by 2 and 5% of it (root mean squares), though their gaps are 17% wider. Those tests were made before the hydroxyl was searched at −1. With about twice the starts its energy stayed within 0.05 eV at 17 of 24 sites, fell at six, by up to 0.3 eV (about 25% of r²SCAN's gap), and rose at one, by 0.4. A site then also starts from the whole cell's other minima, which lowered about one in eight, by a median of 0.3 eV and up to 1.2. Others may be missed by as much. In cells eight times as large, 20 forms with two electrons trapped beside one H were relaxed again too. Five of the nine whose filled level lay over r²SCAN's conduction edge or within 0.3 eV of it gave them to the band, but none of 11 deeper ones. With their electrons kept, their levels moved by 0.05 eV (root mean square; 3% of r²SCAN's gap). With the hydroxyl, 13 r²SCAN levels differed in VASP by 0.02 eV (2% of the gap), and 11 lay on average 0.57 eV over the RPA's, HSE06's 0.36 over, DD-PBE0's 0.04 under and HISS's 0.06 over (19, 12, 1 and 2% of G₀W₀'s gap). The correction for images puts its whole charge at the H, which by a model of two point charges lowers its level by about 0.02 eV.", "lab_check": "Nothing that this method gives for defects in this film has been checked against measurements. Against six measured amorphous oxides with Sn or Mg, HSE06's gaps were on average 31% too narrow, and HISS's and DD-PBE0's 12 and 15% off (root mean squares). What follows is of the same method in oxides of In, Ga and Zn alone. We found no measured thermodynamic level or formation energy of this defect in an amorphous film, so those and their trends with composition are unchecked. r²SCAN and HSE06 make H a shallow donor in crystalline ZnO, In₂O₃ and β-Ga₂O₃, as H or muonium is observed to be, while DD-PBE0 and HISS put its (+1/−1) level 0.3 eV under β-Ga₂O₃'s conduction edge. In dense amorphous InGaZnO₄ each method makes the lowest H⁺ stabler than the lowest H⁻ up to the conduction edge, in all eight cells, and in HSE06 no neutral atom was stable at any of 58 sites, as measured carriers and muons imply. A hydroxyl beside two trapped electrons, which was searched after that check, is stabler than the cell's lowest H⁺ at the edge in one of them in DD-PBE0 and HISS, and in none in r²SCAN or HSE06. With no bar set, H⁻'s filled level there (at the 50 or so sites where it stood out from the valence band) was on average 27% shallower in HSE06 than a measured state that grows with H but may be OH's, and 3 to 6% deeper in HISS and DD-PBE0. Five of hydrogen's harmonic wavenumbers in crystalline ZnO and In₂O₃ were 5.3% from measured ones in r²SCAN (root mean square, with the stretches' anharmonicity taken out), which just misses our bar of 5%. HSE06's gap of amorphous InGaZnO₄ is 21% under measured ones, and DD-PBE0's and HISS's are 8 to 9% over.", "cell": {"name": "cell 3", "atoms": "In30 Sn10 Zn20 O85", "side_Å": 12.28, "film's_density_g/cm³": 6.55, "defects_per_cm³": "5e+20"}, "table_in_r²SCAN": {"columns": "the O and its metals; and at its lowest minimum, H's distances to that O and to the next in Å, the furthest move of an atom of the film in Å, and the energy. Energies are in eV, over the table's lowest.", "rows": ["60 In2Zn2 0.982 1.74 0.4 0.57", "61 InSnZn2 0.974 2.17 0.3 1.62", "62 In2SnZn 1.045 1.46 0.6 0.12", "63 InZn3 0.992 1.63 0.7 0.96", "64 In3Zn 0.998 1.72 1.1 1.04", "65 InSnZn 0.979 2.00 0.9 0.73", "66 In3Sn 0.974 2.10 0.2 1.41", "67 In3Zn 0.998 1.71 0.5 0.88", "68 In2Zn2 0.998 1.75 0.8 0.78", "69 In2Zn2 1.009 1.59 0.6 0.85", "70 In3Sn 1.064 1.36 1.1 0.91", "71 In2SnZn 1.044 1.41 0.5 0.90", "72 In2Sn2 1.058 1.42 0.4 0.96", "73 InSn2 0.972 2.17 0.2 0.67", "74 InSn2 0.996 1.83 0.7 0.99", "75 Sn2Zn2 0.981 2.12 0.8 0.82", "76 InSn3 1.001 1.53 0.6 1.41", "77 In2SnZn 1.031 1.49 0.4 0.78", "78 In3Zn 0.971 2.32 0.7 1.34", "79 In3Sn 0.997 1.74 0.3 1.23", "80 In3Zn 1.015 1.55 0.5 0.32", "81 In2Sn 0.993 1.68 0.5 0.13", "82 In3Zn 0.980 2.08 0.5 0.09", "83 In2Sn 0.980 2.15 0.2 0.04", "84 InSn2 1.023 1.54 0.2 0.62", "85 InZn3 0.970 2.51 0.6 0.66", "86 In3 0.970 2.14 0.3 0.45", "87 In3 0.972 1.91 0.3 0.38", "88 In4 0.995 1.67 0.2 1.22", "89 In2Zn2 0.986 1.84 1.0 0.50", "90 In2Zn2 0.975 1.87 0.9 0.69", "91 In2Sn 0.974 2.13 1.6 0.16", "92 In2SnZn 0.970 2.43 0.7 0.32", "93 In2Zn 0.975 2.30 0.8 0.50", "94 In3Sn 1.024 1.58 0.4 1.32", "95 In3Zn 0.969 2.05 0.7 0.72", "96 In2Zn 1.036 1.48 0.6 0.40", "97 In2Sn 0.999 1.75 0.3 0.82", "98 In2Zn2 1.017 1.57 0.6 0.71", "99 InSnZn 0.974 2.01 0.3 0.80", "100 InSnZn2 0.971 2.44 1.3 0.72", "101 In3Sn 0.991 1.71 0.3 1.17", "102 In2Zn2 0.969 2.22 0.3 0.76", "103 InZn3 0.981 1.89 1.0 0.56", "104 In3Sn 1.016 1.54 0.3 0.85", "105 In3Sn 1.007 1.56 0.4 0.91", "106 In2Zn2 0.988 1.82 0.9 0.44", "107 In3Zn 0.969 2.30 0.4 0.80", "108 InSnZn 0.996 1.67 0.4 0.50", "109 In2SnZn 1.024 1.49 1.4 0.62", "110 InSn2 1.023 1.49 0.7 1.00", "111 Sn2Zn 0.985 1.93 0.8 0.94", "112 InSnZn2 1.007 1.74 1.1 0.81", "113 In3Zn 1.003 1.61 0.3 1.16", "114 In2Zn2 0.983 2.17 0.6 1.47", "115 In2Zn2 0.968 2.45 1.0 0.22", "116 In2SnZn 0.971 2.11 1.1 0.71", "117 In2Zn2 0.977 2.01 0.8 0.72", "118 InSn2 0.973 2.20 0.2 1.30", "119 In4 0.993 1.85 1.2 1.12", "120 In3Sn 1.063 1.46 0.5 0.85", "121 InZn3 1.006 1.58 0.9 0.65", "122 In3Zn 0.968 2.08 0.9 1.25", "123 In2Sn 0.969 2.03 1.0 0.84", "124 In4 1.010 1.53 0.4 0.86", "125 InZn3 0.978 2.00 0.4 0.83", "126 In2Sn2 1.007 1.69 0.7 0.99", "127 In4 0.972 2.20 0.6 0.78", "128 InSnZn 1.081 1.40 0.3 0.74", "129 InSnZn 1.022 1.61 0.8 0.67", "130 SnZn2 0.971 2.49 0.5 0.61", "131 In2Zn 0.969 2.37 0.4 0.39", "132 InSnZn 1.000 1.65 0.4 0.29", "133 InZn3 1.010 1.70 0.9 1.11", "134 Sn2Zn2 1.006 1.52 0.8 0.93", "135 In2Sn 0.976 2.04 0.2 0.68", "136 InSnZn 0.991 1.76 1.1 0.71", "137 InSn2 1.008 1.67 0.5 0.88", "138 InSn2 0.972 2.51 0.1 0.80", "139 In3Zn 1.051 1.53 0.6 1.43", "140 In3 1.046 1.47 0.5 0.14", "141 In3 0.977 2.27 0.3 0.55", "142 In3Zn 1.007 1.62 0.4 1.26", "143 In2Zn 0.989 1.90 0.3 0.00", "144 In2Zn2 0.970 2.55 0.9 0.47"], "mean_eV": 0.77, "standard_deviation_eV": 0.35, "mean_by_metals_eV": {"In2Zn": "0.32 at 4 sites", "In3": "0.38 at 4 sites", "In2Sn": "0.45 at 6 sites", "In2SnZn": "0.58 at 6 sites", "InSnZn": "0.64 at 7 sites", "In2Zn2": "0.68 at 12 sites", "InZn3": "0.79 at 6 sites", "InSn2": "0.89 at 7 sites", "In3Zn": "0.94 at 11 sites", "In4": "0.99 at 4 sites", "InSnZn2": "1.05 at 3 sites", "In3Sn": "1.08 at 8 sites"}}, "cell's_gap_eV": {"r²SCAN": 1.08, "HSE06": 2.13, "DD-PBE0": 2.83, "HISS": 3.05, "HSE06, relaxed": 2.18}, "lowest_at_charge_+1": [{"site": "O 143 (In2Zn)", "its_metals_in_the_perfect_film_(and_how_many_O_each_has)": "Zn at 2.00 Å (5 O), In at 2.05 Å (5 O), In at 2.07 Å (6 O)", "hydrogen_is": "a hydroxyl", "hydrogen": [{"nearest_O_Å": 0.989, "next_O_Å": 1.9, "between_those_O_Å": 2.83, "nearest_O's_metals": "In at 2.15 Å (5 O), In at 2.19 Å (6 O), Zn at 2.36 Å (5 O)", "Bader_charge_e": 0.63}], "H's_wavenumbers_cm⁻¹": [3287, 1014, 915], "film's_change": {"furthest_move": "O by 0.31 Å"}, "atoms_within_3.5_Å_xyz": "H 0.00 0.00 0.00; O 0.82 0.13 -0.53; O -1.03 -0.27 1.57; O -0.75 2.30 0.29; Zn 1.20 2.25 0.44; In 0.45 0.38 -2.64; In 2.28 -1.50 -0.46; In 0.66 -0.41 2.78; O -2.53 -1.46 -0.23; O 0.72 -3.00 -0.29; In -1.58 1.79 2.13; O 1.77 1.45 2.24; O 2.42 -1.31 1.79; In -1.32 -2.93 -0.99; O -1.56 -0.09 -3.00", "formation_energy_eV": {"r²SCAN": -1.47, "HSE06": -1.34, "DD-PBE0": -1.04, "HISS": -1.0, "HSE06, relaxed": -1.29}}, {"site": "O 83 (In2Sn)", "its_metals_in_the_perfect_film_(and_how_many_O_each_has)": "Sn at 2.05 Å (6 O), In at 2.08 Å (6 O), In at 2.15 Å (6 O)", "hydrogen_is": "a hydroxyl", "hydrogen": [{"nearest_O_Å": 0.98, "next_O_Å": 2.15, "between_those_O_Å": 2.94, "nearest_O's_metals": "In at 2.14 Å (6 O), Sn at 2.22 Å (6 O), In at 2.32 Å (6 O)", "Bader_charge_e": 0.63}], "H's_wavenumbers_cm⁻¹": [3510, 936, 868], "film's_change": {"furthest_move": "O by 0.18 Å"}, "atoms_within_3.5_Å_xyz": "H 0.00 0.00 0.00; O -0.21 -0.05 0.95; O 1.75 0.40 -1.19; O -1.62 -1.18 -0.83; O 0.04 2.53 -0.26; Sn -1.86 -1.53 1.15; In 1.55 -0.17 2.16; In -0.75 2.11 1.59; Zn 2.01 2.25 -0.33; In -0.49 -2.72 -1.64; O 1.53 -2.78 -0.90; O -0.66 -3.19 0.69; Zn -2.48 -0.15 -2.21; O -0.15 0.85 3.32; O 2.58 1.68 1.62; In 3.09 -1.21 -1.09", "formation_energy_eV": {"r²SCAN": -1.44, "HSE06": -1.29, "DD-PBE0": -0.99, "HISS": -0.94, "HSE06, relaxed": -1.25}}, {"site": "O 81 (In2Sn)", "its_metals_in_the_perfect_film_(and_how_many_O_each_has)": "Sn at 2.05 Å (6 O), In at 2.08 Å (5 O), In at 2.33 Å (6 O)", "hydrogen_is": "a hydroxyl", "hydrogen": [{"nearest_O_Å": 0.993, "next_O_Å": 1.68, "between_those_O_Å": 2.67, "nearest_O's_metals": "In at 2.13 Å (6 O), Sn at 2.17 Å (6 O), Zn at 2.43 Å (5 O)", "Bader_charge_e": 0.61}], "H's_wavenumbers_cm⁻¹": [3114, 1083, 1028], "film's_change": {"furthest_move": "O by 0.47 Å", "bonds_broken": "1 In–O"}, "atoms_within_3.5_Å_xyz": "H 0.00 0.00 0.00; O -0.94 0.30 0.11; O 1.57 -0.61 -0.01; In 0.51 -2.42 -0.25; In -1.48 0.01 2.15; Zn 2.29 1.03 -0.77; O 0.76 2.50 -0.57; O 0.46 0.84 2.50; O -1.18 -2.02 -1.44; Zn 2.08 -0.10 1.80; Zn -0.93 2.16 -1.46; Sn -2.61 -0.70 -0.85; O -0.91 -2.46 1.37; O -2.70 1.20 -1.49; Sn 1.03 2.75 1.62", "formation_energy_eV": {"r²SCAN": -1.34, "HSE06": -1.28, "DD-PBE0": -0.98, "HISS": -1.03, "HSE06, relaxed": -1.24}}], "lowest_H⁻_at_charge_−1,_from_152_starts": [{"hydrogen_is": "H on metal", "hydrogen": [{"nearest_O_Å": 2.705, "its_metals": "Zn at 1.67 Å (3 O), Zn at 1.74 Å (3 O)", "Bader_charge_e": -0.42}], "H's_wavenumbers_cm⁻¹": [1389, 1208, 644], "film's_change": {"furthest_move": "Zn by 0.59 Å", "move_over_0.5_Å": "1 Zn", "bonds_broken": "1 Zn–O"}, "atoms_within_3.5_Å_xyz": "H 0.00 0.00 0.00; Zn 1.34 0.35 0.93; Zn -1.07 1.26 0.53; O 0.33 2.07 1.71; O -1.19 -0.72 2.36; O -1.58 1.76 -1.40; O 1.38 1.15 -2.10; O 1.90 -1.96 -0.58; O 1.65 -1.29 2.04; O -0.39 -1.47 -2.55; In 1.63 -0.84 -2.37; O -2.95 0.64 0.75; O 2.61 1.87 0.50; O -1.59 -2.76 0.72; Zn -0.24 1.79 -2.84; In 0.04 -2.68 2.06; In -1.60 -2.66 -1.44; Sn -2.89 -1.30 1.38", "formation_energy_eV": {"r²SCAN": 1.33, "HSE06": 1.21, "DD-PBE0": 0.89, "HISS": 0.77, "HSE06, relaxed": 1.16}}, {"hydrogen_is": "H on metal", "hydrogen": [{"nearest_O_Å": 2.439, "its_metals": "Sn at 1.80 Å (5 O), In at 2.06 Å (5 O)", "Bader_charge_e": -0.42}], "H's_wavenumbers_cm⁻¹": [1641, 893, 519], "film's_change": {"furthest_move": "O by 0.68 Å", "move_over_0.5_Å": "1 O", "bonds_broken": "1 Sn–O", "bonds_made": "1 Sn–O"}, "atoms_within_3.5_Å_xyz": "H 0.00 0.00 0.00; Sn 0.28 1.43 -1.04; In 0.59 -1.71 0.98; O -1.80 1.07 -1.25; O -1.49 -1.25 1.49; O 2.05 -0.29 1.43; O 1.88 0.29 -1.78; O 1.82 2.15 0.11; O -0.99 2.41 1.40; O 0.73 -2.78 -0.97; In -1.44 0.64 2.67; In 3.22 0.29 -0.20; In 1.23 2.42 2.04; O -0.08 1.27 -3.21", "formation_energy_eV": {"r²SCAN": 1.47, "HSE06": 1.32, "DD-PBE0": 1.01, "HISS": 0.86, "HSE06, relaxed": 1.28}}], "level_(+1/−1)_with_H⁻_alone_at_−1,_from_the_conduction_edge_eV": {"r²SCAN": 1.4, "HSE06": 1.27, "DD-PBE0": 0.96, "HISS": 0.9, "HSE06, relaxed": 1.23}, "methods_agree_on_its_sign": true, "lowest_hydroxyls_beside_two_trapped_electrons_at_charge_−1,_from_382_starts": [{"hydrogen_is": "a hydroxyl", "hydrogen": [{"nearest_O_Å": 1.012, "next_O_Å": 1.53, "between_those_O_Å": 2.52, "nearest_O's_metals": "In at 2.17 Å (4 O), In at 2.22 Å (6 O)", "Bader_charge_e": 0.63}], "trapped_electrons": {"of_the_highest_filled_level": "In with 3 O has 18% (and gains 0.55 e), In with 4 O has 16% (and gains 0.51 e)", "closest_of_those_metals": "In–In at 2.73 Å, against 3.86 in the perfect film"}, "H's_wavenumbers_cm⁻¹": [2799, 1161, 984], "film's_change": {"furthest_move": "O by 1.36 Å", "move_over_0.5_Å": "4 O, 2 In and 1 Zn", "bonds_broken": "4 In–O and 1 Zn–O", "bonds_made": "1 In–O, 1 Sn–O and 2 Zn–O"}, "atoms_within_3.5_Å_xyz": "H 0.00 0.00 0.00; O -0.83 0.58 -0.02; O 1.26 -0.78 -0.39; In -0.42 1.56 -1.92; In -2.58 -0.72 -0.43; O -1.13 -2.57 0.23; Zn 2.80 0.19 0.39; In 0.94 -2.78 0.24; Zn -1.81 0.32 2.63; O 1.39 2.50 -1.47; O -2.77 -1.04 1.70; O -2.76 0.73 -1.90; Zn 1.56 3.04 0.37; O -0.35 1.52 3.11; In 2.32 -1.41 -2.18", "formation_energy_eV": {"r²SCAN": 0.59, "HSE06": 0.23, "DD-PBE0": -0.07, "HISS": -0.15, "HSE06, relaxed": 0.16}, "notes": ["Here, in r²SCAN, the highest filled level lies over the conduction edge or within 0.3 eV of it, so in a larger cell the band may take its electrons."]}, {"hydrogen_is": "a hydroxyl", "hydrogen": [{"nearest_O_Å": 1.024, "next_O_Å": 1.47, "between_those_O_Å": 2.49, "nearest_O's_metals": "Zn at 2.02 Å (4 O), In at 2.23 Å (6 O), In at 2.38 Å (4 O)", "Bader_charge_e": 0.62}], "trapped_electrons": {"of_the_highest_filled_level": "In with 4 O has 21% (and gains 0.71 e), Zn with 3 O has 18% (and gains 0.34 e)", "closest_of_those_metals": "In–Zn at 2.61 Å, against 3.31 in the perfect film"}, "H's_wavenumbers_cm⁻¹": [2547, 1274, 1155], "film's_change": {"furthest_move": "O by 2.52 Å", "move_over_0.5_Å": "5 O, 3 Zn and 2 In", "bonds_broken": "1 In–O and 3 Zn–O", "bonds_made": "3 In–O and 5 Zn–O"}, "atoms_within_3.5_Å_xyz": "H 0.00 0.00 0.00; O -0.92 0.36 0.28; O 1.19 -0.62 -0.60; Zn -0.69 2.30 -0.20; In -2.03 -1.30 -0.71; In -0.77 -0.72 2.40; In 0.88 0.46 -2.44; O -1.09 -0.48 -2.42; O -0.48 -2.92 0.03; O 0.44 2.40 -1.85; In 2.90 -0.92 0.51; In 0.90 -2.54 -1.60; O -2.70 -1.52 1.46", "formation_energy_eV": {"r²SCAN": 0.76, "HSE06": 0.7, "DD-PBE0": 0.4, "HISS": 0.62, "HSE06, relaxed": 0.64}, "notes": ["Here, in r²SCAN, the highest filled level lies over the conduction edge or within 0.3 eV of it, so in a larger cell the band may take its electrons.", "The film doesn't go back once this form is undone, but in r²SCAN stays 2.08 eV over where it began, which could hide a gain of its own."]}, {"hydrogen_is": "a hydroxyl", "hydrogen": [{"nearest_O_Å": 0.965, "next_O_Å": 2.21, "between_those_O_Å": 2.81, "nearest_O's_metals": "Zn at 2.02 Å (5 O), In at 2.27 Å (6 O), In at 2.44 Å (5 O)", "Bader_charge_e": 0.55}], "trapped_electrons": {"of_the_highest_filled_level": "Sn with 5 O has 25% (and gains 0.88 e), In with 5 O has 4% (and gains 0.09 e)", "closest_of_those_metals": "Sn–In at 3.00 Å, against 3.16 in the perfect film"}, "H's_wavenumbers_cm⁻¹": [3737, 858, 563], "film's_change": {"furthest_move": "O by 2.86 Å", "move_over_0.5_Å": "3 O", "bonds_broken": "3 In–O, 1 Sn–O and 1 Zn–O", "bonds_made": "2 In–O and 2 Zn–O"}, "atoms_within_3.5_Å_xyz": "H 0.00 0.00 0.00; O -0.68 -0.54 0.43; O 0.59 -0.46 -2.08; O 1.76 -0.09 1.48; Zn -2.17 0.82 0.43; In 0.03 -2.27 -1.13; Zn 2.12 0.60 -1.32; In 0.31 -1.40 2.29; O -1.01 2.09 1.44; In 1.06 1.87 1.76; O 1.87 2.24 -0.28; O -2.18 1.11 -1.67; O 0.64 -2.88 0.79; O -2.05 -2.27 -1.31; Zn -2.61 -2.25 0.62", "formation_energy_eV": {"r²SCAN": 0.95, "HSE06": 0.78, "DD-PBE0": 0.49, "HISS": 0.59, "HSE06, relaxed": 0.66}, "notes": ["Here, in r²SCAN and HSE06, the highest filled level lies over the conduction edge or within 0.3 eV of it, so in a larger cell the band may take its electrons.", "The film doesn't go back once this form is undone, but in r²SCAN stays 1.21 eV over where it began, which could hide a gain of its own."]}], "that_level_with_the_lower_of_H⁻_and_a_hydroxyl_beside_two_trapped_electrons_eV": {"r²SCAN": 1.03, "HSE06": 0.78, "DD-PBE0": 0.48, "HISS": 0.44, "HSE06, relaxed": 0.73}, "methods_agree_on_that_one's_sign": true, "note_on_it": "In r²SCAN it rests on a shallow trap, whose electrons the band may take in a larger cell.", "notes": ["The defect was undone at 64 minima of charge +1, and the film gained under 0.05 eV at each."], "run_times": ["rough r²SCAN relaxations of a search, in our DFT code, 170 runs (145 to 146 atoms): 52 to 2,488 s each on 4 vCPUs (AMD EPYC, Intel Xeon).", "r²SCAN single points at the search's sites, with the search for lower states, in our DFT code, 5 runs (146 atoms): 11 to 110 s each on one H100.", "r²SCAN relaxation and single point, in our DFT code, 15 runs (145 to 146 atoms): 121 to 545 s each on 8 vCPUs (AMD EPYC, Intel Xeon).", "single points in HSE06, DD-PBE0, HISS, with the search for lower states, in our DFT code, 31 runs (145 to 146 atoms): 35 to 87 s each on one H100.", "HSE06 relaxation and single point, in our DFT code, 13 runs (145 to 146 atoms): 20 to 27 s each on one H100.", "single points in r²SCAN, HSE06, DD-PBE0, HISS, with the search for lower states, in our DFT code (145 atoms): 116 s on one H100.", "single points in HSE06, with the search for lower states, in our DFT code (145 atoms): 33 s on one H100.", "the whole cell's rough r²SCAN force constants, by finite differences, in our DFT code, 25 runs (146 atoms): 101 to 177 s each on one H100.", "r²SCAN saddle search and single point, in our DFT code, 18 runs (146 atoms): 167 to 652 s each on 8 vCPUs (AMD EPYC, Intel Xeon).", "HSE06 saddle search and single point, in our DFT code, 18 runs (146 atoms): 27 to 72 s each on one H100.", "the molecule H₂ in each method, in our DFT code (2 atoms): 128 s on 8 vCPUs (AMD EPYC).", "r²SCAN force constants by finite differences, in our DFT code, 12 runs (146 atoms): 183 to 925 s each on 8 vCPUs (AMD EPYC, Intel Xeon)."]}